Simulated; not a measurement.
{"formula": "BaYMnSe4", "space_group": "P-1", "property": "refractive index and optical absorption", "method": {"name": "r²SCAN+rVV10 by independent particles, moved to HSE06's gap, without excitons, local fields, phonons or spin–orbit coupling", "program": "dft", "known_error": "We have no test on magnets, and in our tests on 54 other crystals with direct gaps over 1.2 eV, it missed the refractive index measured below the gap by 3% on average."}, "notes": ["In a magnet one shift for all transitions is crude, and those within an ion's own shell, which colour many such crystals, are missing.", "The onsets share the error of HSE06's gap. In our tests on 44 magnetic insulators of 3d metals, HSE06 missed the measured gap, mostly an edge of absorption, by 0.7 eV on average, and was usually too wide.", "The remaining notes are on the crystal's structure and ground state.", "Without a U, the gap in r²SCAN+rVV10 of a compound with moments on an open d shell can be several times too narrow.", "r²SCAN+rVV10 can choose the wrong magnetic order, or give one to a crystal that really has none."], "caution": "Some of these results are doubtful; see the notes after them.", "values": {"refractive_index_at_long_wavelengths": 3.34, "electronic_permittivity": 12.0, "refractive_index_at_589_nm": 2.26, "refractive_index_at_589_nm_by_polarisation": {"at 3° from a": 1.06, "nearly perpendicular to the ab plane": 2.73, "at 6° from b": 3.01}, "birefringence_at_long_wavelengths": 2.06, "birefringence_at_589_nm": 1.947, "abbe_number": null, "onset_of_direct_absorption_at_1_per_μm_eV": 1.0, "onset_above_band_gap_eV": 0.04, "onset_of_direct_absorption_at_10_per_μm_eV": 1.1, "direct_absorption_at_589_nm_per_μm": 16, "efficiency_of_an_ideal_solar_cell_0.5_μm_thick_by_direct_absorption_percent": 30.1}, "structure": {"cell": {"a": 6.173, "b": 7.076, "c": 8.938, "alpha": 107.71, "beta": 90.03, "gamma": 91.77}, "sites": [["Ba", "2i", 0.2494, 0.2446, 0.4418], ["Y", "2i", 0.2299, 0.2415, 0.9378], ["Mn", "2i", 0.2611, 0.744, 0.8227], ["Se", "2i", 0.0126, 0.521, 0.2226], ["Se", "2i", 0.243, 0.9414, 0.0953], ["Se", "2i", 0.2523, 0.9326, 0.6363], ["Se", "2i", 0.4869, 0.5215, 0.2168]], "relaxed_in": "r²SCAN+rVV10", "starting_structure": "a calculated one from the Alexandria database"}, "ground_state": {"method": "r²SCAN+rVV10", "program": "dft", "energy_above_hull_meV_per_atom": 89, "magnetic_order": "antiferromagnetic"}, "notes_on_the_results": {"notes": ["Every transition is moved up by 0.26 eV, which makes the least direct gap 0.96 eV, as in HSE06. That is also its band gap.", "The transition across r²SCAN+rVV10's least direct gap is forbidden or nearly so: its Kane energy 2|p|²/m is under 0.01 eV. The first transition at that point whose mean Kane energy is 1 eV or more lies 0.09 eV higher.", "Some polarisation reaches 1 per μm at 0.96 eV, and at 1.27 eV all of them do, a spread of 0.31 eV. The first polarisation lies nearly perpendicular to the bc plane and the last at 4° from b, 88° apart.", "Up to 8 eV, the mean ε₂, smoothed by 0.1 eV, has peaks of 22 at 1.2 eV and 7.8 at 5.4 eV.", "Light of 589 nm lies above the direct gap, so the index there is the real part of a complex one, which we haven't tested and which can change fast with the wavelength. The mean index rises by 0.3984 from 656 to 486 nm, for an Abbe number of 3.2, which doesn't count, since the crystal absorbs at or near those wavelengths.", "The mean indices, the absorption, its onsets and the efficiency are from n and k averaged over the three principal polarisations, whose permittivities are the eigenvalues of the complex tensor. The electronic permittivity is the mean of those eigenvalues in the static limit, and so needn't be the mean index squared. At 589 nm the three polarisations have indices of 1.06, 2.73 and 3.00, and coefficients 4πk/λ of 42, 2.6 and 4.1 per μm. The onsets that are given for single polarisations are for linear ones, which needn't be these. Where the polarisations differ much, a real film or powder can be far from their mean, depending on its grains' size and orientation. Strong transitions at lower photon energies push at least one polarisation's ε₁ near or below zero there. Local fields and those transitions' lifetimes would move and weaken that resonance, so the values at this wavelength are only rough.", "Sunlight (AM1.5G) offers 50.5 mA/cm² above the band gap of 0.96 eV, of which a film 500 nm thick on a mirror, with no reflection at its front, absorbs 48.7. With only the radiative loss of a perfect absorber with that gap, a film's efficiency would be 30.1%.", "The remaining notes are on the crystal's structure and ground state.", "The crystal's relaxation began in space group P2_1/m with 14 atoms in the primitive cell, and didn't keep that symmetry."]}, "run_times": {"this_property": ["HSE06 single point with band energies (28 atoms, 12 k-points, bands at 12 k-points, spin-polarised): 1.8 min on 32 vCPUs (AMD EPYC).", "PBEsol+U single point (28 atoms, 4 k-points, spin-polarised): 17 s on 4 vCPUs (AMD EPYC).", "HSE06 single point (28 atoms, 12 k-points, spin-polarised): 45 s on 32 vCPUs (AMD EPYC).", "r²SCAN+rVV10 single point with independent-particle optics (28 atoms, 60 k-points, 393 bands, k·p interpolation between the k-points, spin-polarised): 5.6 min on 16 vCPUs (AMD EPYC).", "r²SCAN+rVV10 single point with independent-particle optics (28 atoms, 60 k-points, 1 k-point for the optics, 103 empty bands, spin-polarised): 2.0 min on 16 vCPUs (AMD EPYC).", "Together these used 3.4 vCPU-hours."]}}